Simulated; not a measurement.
{"formula": "CaAgAl4", "space_group": "C2/m", "property": "relaxed structure and formation energy", "method": {"name": "r²SCAN", "program": "dft", "known_error": "On alloys and other crystals with few anions or none in our tests, it missed measured formation enthalpies by 0.05 eV per atom and volumes by 1.5% on average. Its competing phases and elements may have used any of our builds. Put on one zero, their energies agreed within 0.13 meV per atom in nine of ten, but about one magnetic run in fifty ended in another state."}, "notes": ["A learned potential took the relaxation's first steps, and DFT finished it. No distortion of lower symmetry was looked for, except any that an order of spins or orbitals brings, so the crystal may be unstable against one.", "The hull is built from a list of measured and predicted phases of these elements, in the same method. Most of those were relaxed by a learned potential and then loosely by DFT, which in a few left the potential's cell as it was.", "In our tests the cohesive energies of 22 transition metals missed by 0.4 eV per atom on average, and a compound carries its elements' errors in proportion.", "The states at the Fermi level are averaged over about 0.1 eV.", "A label such as Al1 counts that element's sites, in the structure's order.", "The formation energy is relative to fcc Ca, fcc Ag and fcc Al.", "Our list of phases has no other structure of this formula, so none was compared."], "structure": {"cell": {"a": 10.453, "b": 6.837, "c": 7.24, "beta": 111.46}, "sites": [["Ca", "4i", 0.1686, 0, 0.7911], ["Ag", "4i", 0.3957, 0, 0.2103], ["Al", "4g", 0, 0.2868, 0], ["Al", "4i", 0.1642, 0, 0.2516], ["Al", "8j", 0.113, 0.3038, 0.4423]], "relaxed_in": "r²SCAN", "before_relaxation": {"source": "a calculated one from the Alexandria database", "space_group": "C2/m", "cell": {"a": 10.516, "b": 6.933, "c": 7.233, "beta": 111.69}, "sites": [["Ca", "4i", 0.1659, 0, 0.7862], ["Ag", "4i", 0.3908, 0, 0.2081], ["Al", "4g", 0, 0.2894, 0], ["Al", "4i", 0.159, 0, 0.2513], ["Al", "8j", 0.1137, 0.3054, 0.4415]]}}, "values": {"formation_energy_eV_per_atom": -0.154, "energy_above_hull_meV_per_atom": 101, "cohesive_energy_eV_per_atom": 3.37, "band_gap_eV": 0.0, "states_at_fermi_level_per_eV_per_atom": 0.37, "unenhanced_sommerfeld_coefficient_mJ_per_K2_per_mol_of_atoms": 0.87, "density_g_per_cm3": 3.53, "volume_Å3_per_atom": 20.07, "magnetic_order": "none", "dimensions_of_bonding": 3, "is_polar": false, "nearest_neighbours_Å": {"Ag–Al": 2.54, "Ca–Ag": 3.09}, "neighbours": {"Ca": "3 Ag (1 at 3.09 and 2 at 3.48 Å) and 12 Al at 3.15 to 3.56 Å", "Ag": "7 Al at 2.54 to 2.88 Å and 3 Ca (1 at 3.09 and 2 at 3.48 Å)", "Al1": "2 Ag at 2.62 Å, 5 Al (2 at 2.80, 1 at 2.92 and 2 at 2.98 Å) and 4 Ca (2 at 3.35 and 2 at 3.55 Å)", "Al2": "1 Ag at 2.54 Å, 6 Al (2 at 2.65, 2 at 2.80 and 2 at 2.89 Å) and 2 Ca at 3.35 and 3.38 Å", "Al3": "2 Ag at 2.64 and 2.88 Å, 6 Al at 2.65 to 2.98 Å and 3 Ca (1 at 3.15, 1 at 3.49 and 1 at 3.56 Å)"}, "shortest_distances_of_other_pairs_Å": {"Ag–Ag": 3.96}, "lowest_mixture_of_other_formulas": [{"formula": "Ca2AgAl7", "space_group": "P4mm", "share_of_atoms": 0.556, "formation_energy_eV_per_atom": -0.278, "structure_is_by_analogy": true}, {"formula": "CaAg2Al3", "space_group": "P6/mmm", "share_of_atoms": 0.333, "formation_energy_eV_per_atom": -0.302, "structure_is_from": "Alexandria"}, {"formula": "Al", "share_of_atoms": 0.111}], "energy_above_that_mixture_meV_per_atom": 101}, "notes_on_the_results": {"notes": ["No moments survive from a start with parallel spins."]}, "run_times": {"relaxation_and_ground_state": ["The learned potential PET-MAD, first guess at the structure, which DFT may not use (12 atoms): 16 s on 4 vCPUs (AMD EPYC).", "r²SCAN single point, 2 runs (12 atoms): 16 s (144 k-points, light settings) and 31 s (48 k-points, spin-polarised) on 4 vCPUs (Intel Xeon).", "r²SCAN single point, 2 runs (12 atoms): 8 s (144 k-points, spin-polarised, light settings) and 10 s (384 k-points) on 16 vCPUs (Intel Xeon).", "r²SCAN relaxation, 2 runs (12 atoms): 19 s (384 k-points, 5 steps) and 29 s (180 k-points, 7 steps) on 16 vCPUs (Intel Xeon).", "r²SCAN single point with band energies (12 atoms, 192 k-points, bands at 298 k-points): 12 s on 16 vCPUs (Intel Xeon).", "Together these used 25 vCPU-minutes."]}}